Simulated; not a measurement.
{"formula": "BaYTe2", "space_group": "R-3m", "property": "relaxed structure and formation energy", "method": {"name": "r²SCAN+rVV10", "program": "dft"}, "notes": ["A learned potential took the relaxation's first steps, and DFT finished it. No distortion of lower symmetry was looked for, except any that an order of spins or orbitals brings, so the crystal may be unstable against one.", "The values with spin–orbit coupling rest on a further run, with no atom moved. All the others leave it out.", "The hull is built from a list of measured and predicted phases of these elements, in the same method. Most of those were relaxed by a learned potential and then loosely by DFT, which in a few left the potential's cell as it was.", "In our tests the cohesive energies of 22 transition metals missed by 0.4 eV per atom on average, and a compound carries its elements' errors in proportion.", "The states at the Fermi level are averaged over about 0.1 eV.", "The formation energy is relative to bcc Ba, hcp Y (ferromagnetic in r²SCAN+rVV10, unlike the real metal; the moments lower that metal by about 40 meV per Y atom) and trigonal Te.", "Our list of phases has no other structure of this formula, so none was compared."], "values": {"formation_energy_eV_per_atom": -1.822, "energy_above_hull_meV_per_atom": 24, "cohesive_energy_eV_per_atom": 4.72, "band_gap_eV": 0.0, "states_at_fermi_level_per_eV_per_atom": 0.45, "unenhanced_sommerfeld_coefficient_mJ_per_K2_per_mol_of_atoms": 1.07, "density_g_per_cm3": 5.75, "volume_Å3_per_atom": 34.73, "magnetic_order": "none", "formation_energy_with_spin_orbit_eV_per_atom": -1.814, "band_gap_with_spin_orbit_eV": 0.0, "states_at_fermi_level_with_spin_orbit_per_eV_per_atom": 0.45, "dimensions_of_bonding": 3, "is_polar": false, "nearest_neighbours_Å": {"Y–Te": 3.12, "Ba–Te": 3.42}, "neighbours": {"Ba": "6 Te at 3.42 Å [BaTe₆ octahedron, angles 83 to 97°]", "Y": "6 Te at 3.12 Å [YTe₆ octahedron, angles 86 to 94°]", "Te": "3 Y at 3.12 Å and 3 Ba at 3.42 Å"}, "lowest_mixture_of_other_formulas": [{"formula": "BaTe", "space_group": "Fm-3m", "share_of_atoms": 0.5, "formation_energy_eV_per_atom": -2.114, "structure_is_from": "the Materials Project"}, {"formula": "YTe", "space_group": "P6_3/mmc", "share_of_atoms": 0.5, "formation_energy_eV_per_atom": -1.578, "structure_is_by_analogy": true}], "energy_above_that_mixture_meV_per_atom": 24}, "structure": {"cell": {"a": 4.543, "c": 23.321}, "sites": [["Ba", "3a", 0, 0, 0], ["Y", "3b", 0, 0, 0.5], ["Te", "6c", 0, 0, 0.2389]], "relaxed_in": "r²SCAN+rVV10", "before_relaxation": {"source": "a calculated one from the Alexandria database", "space_group": "R-3m", "cell": {"a": 4.58, "c": 23.496}, "sites": [["Ba", "3a", 0, 0, 0], ["Y", "3b", 0, 0, 0.5], ["Te", "6c", 0, 0, 0.2385]]}}, "notes_on_the_results": {"notes": ["Through its 6 Te, Ba shares edges with 6 Ba and 6 Y, and corners with 6 Y. Through its 6 Te, Y shares edges with 6 Ba and 6 Y, and corners with 6 Ba.", "The YTe in the mixture lies 35 meV per atom below a measured form, which is in space group Fm-3m (COD 9008769).", "The relaxed crystal is itself among the listed phases, one from Alexandria.", "No lower state came from starting with parallel or opposed spins."], "on_the_method": {"known_error": "On compounds with a large volume per atom in our tests, it missed measured formation enthalpies by 0.06 eV per atom and volumes by 1.7% on average. Its competing phases and elements may have used any of our builds. Put on one zero, their energies agreed within 0.13 meV per atom in nine of ten, but about one magnetic run in fifty ended in another state."}}, "run_times": {"relaxation_and_ground_state": ["The learned potential PET-MAD, first guess at the structure, which DFT may not use (4 atoms): 10 s on 4 vCPUs (Intel Xeon).", "r²SCAN+rVV10 single point, 6 runs: from 6 s (4 atoms, 64 k-points, spin-polarised) to 13 s (8 atoms, 128 k-points, spin-polarised, light settings) on 4 vCPUs (AMD EPYC), summing to 50 s.", "r²SCAN+rVV10 single point, 2 runs (8 atoms, 128 k-points, spin-polarised, light settings): 8 s each on 16 vCPUs (AMD EPYC).", "r²SCAN+rVV10 relaxation (4 atoms, 256 k-points, 5 steps): 10 s on 4 vCPUs (AMD EPYC).", "r²SCAN+rVV10 relaxation (4 atoms, 1,728 k-points, 4 steps): 8 s on 16 vCPUs (AMD EPYC).", "r²SCAN+rVV10 single point with band energies (4 atoms, 392 k-points, bands at 180 k-points): 19 s on 4 vCPUs (AMD EPYC).", "r²SCAN+rVV10 single point with density of states (4 atoms, 1,323 k-points): 9 s on 16 vCPUs (AMD EPYC).", "r²SCAN+rVV10+SOC single point with density of states (4 atoms, 1,323 k-points): 16 s on 16 vCPUs (AMD EPYC).", "Together these used 19 vCPU-minutes."]}}